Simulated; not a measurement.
{"formula": "AgCd2GaS4", "space_group": "Pmn2_1", "property": "point defect", "of": {"defect": "Ag vacancy"}, "method": {"name": "HSE06 supercell at one k-point, with the atoms held where r²SCAN left them after a search in PBEsol, and corrected for its size", "program": "VASP 6.6.1, with our DFT code for the band gap and the permittivities, and pydefect 0.10.1 for the correction", "known_error": "This sort of defect wasn't checked systematically, but donors' levels deeper than 0.1 eV were 0.3 eV from measured ones on average, and anion vacancies' 0.5 eV; it binds localised holes less deeply than our study in r²SCAN, by up to 2 eV in the widest gaps."}, "notes": ["Charges from +1 to −1 were calculated, in a supercell of 48 atoms whose images lie 9.6 Å apart. There, at one mean-value k-point, away from Γ, VASP relaxed eight defect structures with PBEsol, and then, with r²SCAN, the best at each charge that the defect held. A relaxation stops, often at its first step in the second functional, once it is predicted to gain under 4 meV more in the first or 8 meV in the second, and that gain is counted. One that runs out of steps may have up to 50 meV left. The size correction (after Kumagai and Oba) uses a static permittivity of 8.8 to 9.2 by axis.", "Only the nearest neighbours are listed, so longer bonds may be left out.", "The remaining notes are on the crystal's structure and ground state.", "r²SCAN puts Cu's and Ag's filled d levels too high, so such a compound's gap is typically 0.6 to 1.1 eV too narrow, and can close."], "caution": "Some of these results are doubtful; see the notes after them.", "values": {"host_band_gap_eV": 2.22, "stable_charges": null, "transition_levels": [{"charges": "+1/-1", "above_valence_band_eV": null, "below_conduction_band_eV": null}]}, "structure": {"cell": {"a": 8.178, "b": 6.926, "c": 6.631}, "sites": [["Ag", "2a", 0, 0.1596, 0], ["Cd", "4b", 0.2472, 0.3239, 0.496], ["Ga", "2a", 0, 0.8228, 0.4998], ["S", "2a", 0, 0.1338, 0.6146], ["S", "2a", 0, 0.8201, 0.1557], ["S", "4b", 0.2324, 0.6749, 0.6125]], "relaxed_in": "r²SCAN", "starting_structure": "a measured one from the Crystallography Open Database"}, "ground_state": {"method": "r²SCAN", "program": "our DFT code", "energy_above_hull_meV_per_atom": 0, "magnetic_order": "none"}, "notes_on_the_results": {"notes": ["VASP then ran HSE06 on three of the defect's structures and on the perfect cell, with the atoms held. Those are the states that were stable in r²SCAN or might become so, and the hybrid hasn't tested any other charge. The valence-band top is the perfect cell's highest level, moved by r²SCAN's step from its k-point to the true top, and the gap of 2.2 eV is HSE06's by our DFT code.", "As the Fermi level rises through the gap, the defect's charge seems to go from +1 to −1. (+1/−1) isn't settled: at a charge of 0, the study in r²SCAN, with self-interaction taken out, traps its hole, and the hybrid binds it less than that study does, and by under 0.6 eV if at all, on a structure from that study. Whatever that state's energy, the charges +1 and −1 cross 0.24 eV above the valence-band top and 1.98 eV below the conduction-band bottom, so the acceptor level is at least that deep. The charge of +1 may not be stable at all, since the state at a charge of 0 may lie lower.", "Counting from the valence-band top, the study from r²SCAN's energies, in the same gap, has (0/−1) at 0.31 eV. That study's energy at a charge of 0 isn't plain r²SCAN's, whose self-interaction tends to spread a carrier. The trapped hole's energy is taken from its orbital, as calculated in the same structure without that carrier.", "At a charge of −1, its 4 nearest S (at first 2.57 Å away) move about 0.05 Å inwards. At a charge of +1, one S atom nearby moves 1.0 Å towards the site, and then has 1 S at 2.11 Å and 1 Ga at 2.41 Å, while one other S atom moves 1.0 Å.", "With self-interaction taken out, the study in r²SCAN traps a hole 0.31 eV from the valence-band top, at a charge of 0. Methods can differ by half an eV or more on such a carrier, even on one structure.", "These further numbers aren't settled. A state at a charge of 0 isn't counted, since a carrier is bound less than in r²SCAN with its self-interaction taken out. If it is counted, then by HSE06's own states, at +1, 0 and −1, the metastable (0/−1) lies 0.13 eV above the valence-band top. The energy of so spread a hole depends on the cell. At its one k-point, the perfect crystal's highest filled level lies 0.16 eV below the valence-band top, and the hole gains up to 0.12 eV by exchange with itself.", "No starting structure put a second hole into the first one's distortion, so a state with two may lie lower than any here, which would deepen its level or add one."]}, "run_times": {"this_property": ["Our DFT code, r²SCAN single point (16 atoms, 36 k-points): 11 s on 4 vCPUs (AMD EPYC).", "Our DFT code, HSE06 single point (16 atoms, 36 k-points): 1.9 min on 16 vCPUs (AMD EPYC).", "Our DFT code, r²SCAN single point with band energies (16 atoms, 54 k-points, bands at 4 k-points): 26 s on 4 vCPUs (AMD EPYC).", "Our DFT code, r²SCAN DFPT Γ-point phonons, permittivity and Born charges with their ground state (16 atoms, 48 k-points, 180-point k-mesh for the density and further k-points of its own for the field's response): 3.2 min on 16 vCPUs (AMD EPYC).", "pydefect, finite-size charge corrections, 17 runs: 2 to 4 s each on 4 vCPUs, summing to 46 s.", "Its runs, timed or not, include those on the perfect crystal, and the semilocal search for the defect's structures."]}}